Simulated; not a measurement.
{"material": "amorphous Ta₇₉Cu₁₅Ti₆", "nominal_atomic_percent": {"Cu": 15.0, "Ta": 79.0, "Ti": 6.0}, "how_its_cells_were_made": "The learned potential PET-MAD-S 1.6 cooled 6 melts of about 100 atoms (starting temperature 2600 to 3000 K) at 20 to 68 K/ps, with its pressure corrected to DFT's, to 45% of their starting temperature, and then to 300 K in a few ps. VASP, in r²SCAN at one k-point, without spin, then relaxed each glass's atoms and volume at 0 K. So fast a quench leaves more disorder than a real glass has, and the composition may really crystallise or unmix.", "cell": "Number 5 of 5. One cell's values scatter about the glass's.", "atoms_in_the_cell": {"Cu": 15, "Ta": 79, "Ti": 6}, "structure": {"method": "A learned potential's quench, relaxed in r²SCAN by VASP.", "cubic_cell_side_angstrom": 12.04, "positions_angstrom": {"Cu": [[8.34, 6.72, 4.35], [0.71, 8.55, 11.26], [6.76, 0.78, 9.09], [3.01, 4.8, 3.34], [2.66, 8.5, 10.02], [1.92, 9.86, 1.01], [0.35, 6.57, 0.48], [0.23, 4.79, 2.21], [0.95, 5.27, 4.54], [3.99, 7.14, 3.06], [7.84, 7.04, 11.95], [7.74, 4.4, 8.94], [7.35, 2.55, 10.62], [0.85, 2.85, 6.38], [11.6, 10.88, 8.73]], "Ta": [[7.39, 5.61, 2.21], [5.16, 7.86, 9.97], [9.66, 2.7, 9.44], [10.69, 10.18, 11.05], [3.03, 7.5, 0.36], [2.15, 4.81, 0.58], [2.17, 0.88, 7.93], [11.99, 11.59, 0.8], [6.4, 10.51, 1.96], [6.43, 1.08, 4.96], [7.81, 2.31, 7.16], [2.94, 0.29, 0.37], [9.42, 9.29, 8.78], [10.2, 6.33, 1.76], [4.51, 10.06, 11.68], [3.04, 2.61, 2.04], [3.77, 5.3, 10.42], [1.11, 5.81, 10.04], [7.97, 3.59, 4.46], [1.4, 10.17, 7.05], [8.93, 11.97, 9.9], [11.5, 8.85, 1.49], [5.72, 5.86, 4.64], [2.33, 2.66, 10.67], [1.76, 0.2, 2.89], [0.52, 0.43, 5.37], [9.66, 1.75, 0.05], [8.17, 11.57, 7.0], [5.43, 3.59, 6.17], [2.79, 7.18, 7.94], [11.92, 0.99, 10.37], [5.76, 10.34, 5.72], [3.39, 8.55, 5.33], [3.17, 2.18, 5.08], [4.77, 0.58, 2.6], [0.71, 7.7, 5.77], [7.7, 7.17, 9.06], [1.06, 9.81, 4.07], [10.26, 7.41, 11.07], [10.78, 1.29, 2.78], [0.53, 5.44, 7.16], [9.0, 11.29, 0.99], [9.84, 3.65, 2.11], [10.35, 5.56, 9.07], [10.21, 3.73, 6.74], [7.59, 9.53, 11.26], [3.87, 10.09, 8.04], [6.5, 0.28, 11.83], [8.57, 8.66, 1.87], [6.32, 5.14, 11.03], [0.26, 3.28, 8.84], [1.43, 7.23, 2.89], [8.07, 8.73, 6.34], [6.52, 10.12, 8.75], [5.01, 0.73, 7.19], [10.43, 8.21, 4.04], [3.25, 11.46, 5.27], [0.54, 2.18, 0.92], [10.46, 5.21, 4.45], [4.24, 0.4, 9.94], [8.18, 10.66, 4.23], [7.91, 1.04, 2.75], [10.89, 0.95, 7.6], [4.72, 2.77, 11.93], [0.05, 8.16, 8.67], [4.75, 5.31, 1.4], [0.69, 2.87, 3.81], [10.2, 7.03, 6.69], [5.2, 2.97, 9.17], [3.21, 5.63, 5.73], [3.79, 9.76, 2.7], [7.85, 5.49, 6.61], [7.12, 3.05, 1.14], [6.31, 8.37, 3.84], [5.52, 7.79, 7.01], [8.87, 4.66, 11.54], [10.72, 10.1, 6.18], [2.92, 3.89, 7.89], [10.72, 10.86, 3.36]], "Ti": [[5.32, 5.5, 8.15], [1.76, 10.82, 10.21], [5.73, 7.95, 1.04], [9.56, 1.16, 5.2], [5.4, 3.39, 3.37], [11.42, 4.15, 11.5]]}}, "density": {"method": "The volume that VASP's r²SCAN gave after the learned potential's quench.", "known_error": "Against 31 measured amorphous metals it was 3% high on average, and its root-mean-square error in a change was 9%.", "g_per_cm3": 14.8}, "resistivity": {"method": "Calculated by the Kubo–Greenwood formula, in r²SCAN without spin, by our plane-wave PAW DFT code, at 500 eV on a shifted 3×3×3 mesh. The formula's delta function is broadened to a half-width of 0.1 eV at 1/e of its height. The conductivity is averaged over the axes. The structure is VASP's relaxed one, with no thermal motion, so the temperature enters only by the Fermi function. Spin–orbit coupling, localisation beyond the cell, and a real sample's impurities, voids and surfaces are left out.", "known_error": "It narrowly missed our bar on 93 measured amorphous metals with under 40% of Mn, Fe and Co. It was about 10% low on average, and the root-mean-square error of the logarithm was 26% (32% among films), against 53% for one constant. By a split made afterwards, the 71 that are based on transition metals give 21% against 28%, with 83% of clearly different pairs in the right order, where our bar is 85%. All ten that measure over 300 µΩ cm came out at 0.4 to 0.7 of that. Only one of the 93 held nitrogen, and none was a boride or phosphide of an early transition metal.", "at_300_k_microohm_cm": 130.0, "at_other_broadenings_microohm_cm": {"0.05 eV": 142.0, "0.2 eV": 131.0, "0.4 eV": 135.0}, "notes_on_the_results": {"cautions": ["Among the checked alloys that were calculated at 100 to 200 µΩ cm, one constant did as well as this method (22%), so a small difference from another such alloy may not be real."]}}, "density_of_states": {"method": "Our sums over the same levels, in r²SCAN without spin, by our plane-wave PAW DFT code, each broadened by exp(−x²/s²) with s = 0.15 eV, and counting both spins.", "known_error": "It wasn't checked against measurements. A measured Sommerfeld coefficient is larger than the bare one, by the electrons' coupling to vibrations and spins.", "at_the_fermi_level_per_ev_and_atom": 0.85}, "run_times": ["r²SCAN ground state and Kubo–Greenwood sums in our DFT code (100 atoms): 396 s on 16 vCPUs (AMD EPYC)."]}